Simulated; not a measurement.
{"formula": "V2IrN", "space_group": "R3m", "property": "electric field gradients and quadrupole couplings", "method": {"name": "r²SCAN", "program": "dft", "known_error": "These runs use's own PAW data, which differ from the ground state's."}, "notes": ["The gradients are for atoms at rest. Vzz is the tensor's principal value of largest size. A coupling is the size of eQVzz/h, for the isotope's tabulated quadrupole moment Q (Stone, IAEA, INDC(NDS)-0833, 2021). A site's number counts its element's sites in the structure's order.", "Spin–orbit coupling is left out, which can move the gradients at and beside Ir. In our tests it moved some heavy elements' by next to nothing, and Bi's in Bi₂Se₃ by over half."], "caution": "Some of these results are doubtful; see the notes after them.", "values": {"sites": {"V1": {"Vzz_1e21_V_per_m2": -1.11, "asymmetry": 0.0, "isotope": "51V", "quadrupole_coupling_size_MHz": 1.39, "highest_NQR_line_MHz": 0.298}, "V2": {"Vzz_1e21_V_per_m2": -1.22, "asymmetry": 0.0, "isotope": "51V", "quadrupole_coupling_size_MHz": 1.53, "highest_NQR_line_MHz": 0.328}, "Ir": {"Vzz_1e21_V_per_m2": -14.1, "asymmetry": 0.0, "Vzz_axis": "along c", "isotope": "191Ir", "quadrupole_coupling_size_MHz": 278, "highest_NQR_line_MHz": 139}, "N": {"Vzz_1e21_V_per_m2": 0.48, "asymmetry": 0.0, "isotope": "14N", "quadrupole_coupling_size_MHz": 0.236, "highest_NQR_line_MHz": 0.177}}}, "structure": {"cell": {"a": 2.815, "c": 19.535}, "sites": [["V", "3a", 0, 0, 0], ["V", "3a", 0, 0, 0.2179], ["Ir", "3a", 0, 0, 0.441], ["N", "3a", 0, 0, 0.6084]], "relaxed_in": "r²SCAN", "starting_structure": "a calculated one from the Alexandria database"}, "ground_state": {"method": "r²SCAN", "program": "dft", "energy_above_hull_meV_per_atom": 55, "magnetic_order": "none"}, "notes_on_the_results": {"notes": ["By Löwdin's projections in the DFT code, Ir's d orbitals hold 7.89 electrons, and dxy + dx²−y² − (dxz + dyz)/2 − dz² is −0.08, with z along the axis of Vzz. These counts move charge from anions to cations, so they compare only between sites with like neighbours, and to about 0.03 electron. A positive imbalance makes Vzz more positive, but uneven p orbitals, which aren't counted, often outweigh it.", "The gradient at Ir is less sure than the known error says.", "At V1, V2 and N, a coarser mesh of k-points may change the gradient by up to a quarter, or by 0.04 × 10²¹ V/m² where it is small."]}, "run_times": {"this_property": ["r²SCAN single point with electric field gradients (4 atoms, 25,600 k-points): 91 s on 4 vCPUs (Intel Xeon).", "r²SCAN single point with electric field gradients on a coarser k-mesh as a check (4 atoms, 10,800 k-points): 1.7 min on 4 vCPUs (Intel Xeon).", "r²SCAN single point (4 atoms, 6,125 k-points): 30 s on 4 vCPUs (AMD EPYC).", "Together these used 15 vCPU-minutes."]}}